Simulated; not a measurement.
{"formula": "CuGaTeS", "space_group": "I2_12_12_1", "property": "effective masses", "method": {"name": "r²SCAN without spin–orbit coupling or phonons, as the bare bands' conductivity masses, averaged over each edge's carriers at 300 K", "program": "The DFT code and BoltzTraP2 26.3.1"}, "notes": ["A carrier's mass is the harmonic mean over directions.", "The distance to the next band is the least at one k-point, among the states within 0.1 eV of the edge.", "Spin–orbit coupling on its heavy atoms can change the masses markedly.", "The remaining notes are on the crystal's structure and ground state.", "r²SCAN puts Cu's and Ag's filled d levels too high, so such a compound's gap is typically 0.6 to 1.1 eV too narrow, and can close."], "caution": "Some of these results are doubtful; see the notes after them.", "structure": {"cell": {"a": 5.652, "b": 5.713, "c": 11.261}, "sites": [["Cu", "4c", 0, 0.25, 0.0992], ["Ga", "4c", 0, 0.25, 0.6142], ["Te", "4a", 0.2303, 0, 0.25], ["S", "4b", 0.25, 0.5079, 0]], "relaxed_in": "r²SCAN", "starting_structure": "a calculated one from the Open Quantum Materials Database"}, "values": {"electron_mass_mₑ": 0.14, "electron_masses_by_direction_mₑ": {"along a": 0.13, "along c": 0.14, "along b": 0.16}, "electron_density_of_states_mass_mₑ": 0.13, "effective_density_of_conduction_states_at_300_K_per_cm3": 1.2e+18, "conduction_bottom_at": "Γ", "distance_to_the_next_conduction_band_eV": 1.26, "hole_mass_mₑ": 0.64, "hole_masses_by_direction_mₑ": {"along a": 0.52, "along b": 0.69, "along c": 0.79}, "hole_density_of_states_mass_mₑ": 0.7, "effective_density_of_valence_states_at_300_K_per_cm3": 1.5e+19, "valence_top_at": "Γ", "distance_to_the_next_valence_band_eV": 0.0}, "ground_state": {"method": "r²SCAN", "program": "dft", "energy_above_hull_meV_per_atom": 66, "magnetic_order": "none"}, "notes_on_the_results": {"notes": ["The gap of these bands, 0.68 eV, is well under HSE06's with spin–orbit coupling, 1.18, so a light band's mass is probably too light."], "on_the_method": {"known_error": "These bands' gap is far from HSE06's, which our tests don't cover, and a light band's mass can then be off by a factor of two or more."}}, "run_times": {"this_property": ["r²SCAN single point with band energies (8 atoms, 128 k-points, bands at 58 k-points): 18 s on 4 vCPUs (AMD EPYC).", "r²SCAN single point with band energies, 5 runs (8 atoms, 128 k-points): from 10 s (bands at 258 k-points) to 23 s (bands at 264 k-points) on 16 vCPUs (AMD EPYC), summing to 85 s.", "BoltzTraP2, band interpolation and Boltzmann transport (8 atoms, 4 bands, 796 irreducible k-points): 27 s on 4 vCPUs (AMD EPYC).", "Together these used 26 vCPU-minutes."]}}